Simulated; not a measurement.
{"formula": "Y2AtBr2", "space_group": "C2/m", "property": "spin–orbit splittings at the band edges", "method": {"name": "r²SCAN with spin–orbit coupling", "program": "dft", "known_error": "In our tests on 11 semiconductors with no atom heavier than tellurium, r²SCAN's split-off energies were typically 5% under the measured ones (in Carrier and Wei, arXiv:cond-mat/0403409), while its gaps are usually too narrow, and its spin splittings have had only one test against measurement (Sakano et al., arXiv:1205.3005)."}, "notes": ["The bands, and so the gap, were made self-consistent with spin–orbit coupling, with no atom moved.", "The crystal has an inversion, which with time reversal keeps every level twofold, so no band's spins are split.", "Coordinates of k are in the reciprocal axes of the conventional cell.", "The remaining notes are on the crystal's structure and ground state.", "Nearly all the compounds of At from which the hull is built are copies of like elements' compounds, so a missing competing phase is likelier than usual.", "Spin–orbit coupling, left out unless a result names it, is strong in At. In our r²SCAN tests it raised four astatides' formation energies by 0.2 eV per At atom, lowered KAtF₄'s by as much, and narrowed the astatides' gaps by up to 0.9 eV."], "caution": "The crystal's structure or ground state is in some doubt; see the notes after the results.", "values": {"r²SCAN_gap_without_the_coupling_eV": 0.73, "r²SCAN_gap_with_the_coupling_eV": 0.72, "valence_top_at": "Γ", "conduction_bottom_at": "near k = (0, 0.44, 0)", "valence_spin_splitting_meV": 0, "valence_spin_splitting_coefficient_α_eV_Å": 0, "conduction_spin_splitting_meV": 0, "conduction_spin_splitting_coefficient_α_eV_Å": 0}, "structure": {"cell": {"a": 17.406, "b": 3.973, "c": 10.921, "beta": 120.79}, "sites": [["Y", "4i", 0.0772, 0, 0.4578], ["Y", "4i", 0.3668, 0, 0.2126], ["At", "4i", 0.4499, 0, 0.7885], ["Br", "4i", 0.1682, 0, 0.0122], ["Br", "4i", 0.2848, 0, 0.3834]], "relaxed_in": "r²SCAN+rVV10", "starting_structure": "a guess, made by putting other elements into another crystal's structure, with its cell estimated from like compounds, by learned potentials and a fit to DFT's volumes"}, "ground_state": {"method": "r²SCAN+rVV10", "program": "dft", "energy_above_hull_meV_per_atom": 21, "magnetic_order": "none"}, "notes_on_the_results": {"notes": ["Without the coupling, neither edge is a threefold level that lies clear of the other bands, so no split-off energy is given.", "The remaining notes are on the crystal's structure and ground state.", "At its size, the gap in r²SCAN+rVV10 is typically 20 to 40% too narrow, by our tests, and can be under half the real one."]}, "run_times": {"this_property": ["r²SCAN single point, 2 runs (10 atoms): 23 s (36 k-points) and 55 s (120 k-points) on 4 vCPUs (Intel Xeon).", "r²SCAN single point with band energies (10 atoms, 81 k-points, bands at 138 k-points): 22 s on 16 vCPUs (Intel Xeon).", "r²SCAN single point with band energies, 2 runs (10 atoms, 81 k-points): 52 s (bands at 30 k-points) and 54 s (bands at 34 k-points) on 4 vCPUs (Intel Xeon).", "r²SCAN+SOC single point with band energies (10 atoms, 54 k-points, with a search for the band edges over many further k-points): 4.5 min on 16 vCPUs (AMD EPYC).", "Together these used 90 vCPU-minutes."]}}